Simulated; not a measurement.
{"formula": "RaB2O4", "space_group": "Pbcn", "property": "relaxed structure and formation energy", "method": {"name": "r²SCAN", "program": "dft", "known_error": "On oxides and halides in our tests, it missed measured formation enthalpies by 0.07 eV per atom and volumes by 1% on average."}, "notes": ["A learned potential took the relaxation's first steps, and DFT finished it. No distortion of lower symmetry was looked for, except any that an order of spins or orbitals brings, so the crystal may be unstable against one.", "The values with spin–orbit coupling rest on a further run, with no atom moved. All the others leave it out.", "The hull is built from a list of measured and predicted phases of these elements, in the same method. Most of those were relaxed by a learned potential and then loosely by DFT, which in a few left the potential's cell as it was.", "A label such as O1 counts that element's sites, in the structure's order.", "The formation energy is relative to bcc Ra, α-rhombohedral B and O₂ molecules.", "Nearly all the compounds of Ra from which the hull is built are copies of like elements' compounds, so a missing competing phase is likelier than usual.", "Radium has no stable isotope, so this crystal is radioactive.", "The gap in r²SCAN is typically 20 to 30% too narrow, by our tests."], "values": {"formation_energy_eV_per_atom": -2.829, "energy_above_hull_meV_per_atom": 23, "cohesive_energy_eV_per_atom": 6.43, "band_gap_eV": 4.82, "gap_is_direct": false, "least_direct_gap_eV": 4.84, "density_g_per_cm3": 4.9, "volume_Å3_per_atom": 15.09, "magnetic_order": "none", "formation_energy_with_spin_orbit_eV_per_atom": -2.828, "band_gap_with_spin_orbit_eV": 4.78, "least_direct_gap_with_spin_orbit_eV": 4.8, "dimensions_of_bonding": 3, "is_polar": false, "nearest_neighbours_Å": {"B–O": 1.33, "Ra–O": 2.77}, "neighbours": {"Ra": "8 O at 2.77 to 2.93 Å", "B": "3 O (1 at 1.33, 1 at 1.39 and 1 at 1.42 Å)", "O1": "1 B at 1.33 Å and 3 Ra (1 at 2.77, 1 at 2.80 and 1 at 2.90 Å)", "O2": "2 B at 1.39 and 1.42 Å (135° apart) and 1 Ra at 2.93 Å"}, "lowest_mixture_of_other_formulas": [{"formula": "RaB4O7", "space_group": "Pnma", "share_of_atoms": 0.571, "formation_energy_eV_per_atom": -2.764, "structure_is_by_analogy": true}, {"formula": "Ra2B2O5", "space_group": "P2_1/c", "share_of_atoms": 0.429, "formation_energy_eV_per_atom": -2.891, "structure_is_by_analogy": true}], "energy_above_that_mixture_meV_per_atom": -11}, "structure": {"cell": {"a": 12.722, "b": 4.445, "c": 7.471}, "sites": [["Ra", "4c", 0, 0.2602, 0.25], ["B", "8d", 0.1973, 0.1716, 0.6122], ["O", "8d", 0.0987, 0.2588, 0.5857], ["O", "8d", 0.2156, 0.1411, 0.1299]], "relaxed_in": "r²SCAN", "before_relaxation": {"source": "a guess, made by putting other elements into another crystal's structure, with its cell estimated from like compounds, by learned potentials and a fit to DFT's volumes", "space_group": "Pbcn", "cell": {"a": 12.714, "b": 4.458, "c": 7.402}, "sites": [["Ra", "4c", 0, 0.2335, 0.25], ["B", "8d", 0.1969, 0.2018, 0.6009], ["O", "8d", 0.0971, 0.2925, 0.584], ["O", "8d", 0.2151, 0.1104, 0.1102]]}}, "notes_on_the_results": {"notes": ["Through its 8 O, Ra shares edges with 6 Ra and 2 B, and corners with 6 B. Through its 3 O, B shares an edge with 1 Ra, and corners with 3 Ra and 2 B (B–O–B 135°).", "The crystal lies 23 meV per atom above another structure of this formula, one built by analogy with a form of BaB₂O₄, in space group R-3c. That structure has a formation energy of −2.853 eV per atom and 15.3 Å³ per atom, and is listed with 42 atoms in its primitive cell. On its own mesh of k-points, that structure's gap is 4.7 eV in r²SCAN.", "The relaxed crystal is itself among the listed phases, one built by analogy with a form of SrB₂O₄.", "No moments survive from a start with parallel spins.", "The band gap is indirect, from a point near k = (0, 0.46, 0.1) to Γ. The least direct gap lies at Γ. Here k is in the reciprocal axes of the conventional cell."]}, "run_times": {"relaxation_and_ground_state": ["The learned potential PET-MAD, first guess at the structure, which DFT may not use (28 atoms): 20 s on 4 vCPUs (AMD EPYC).", "r²SCAN single point, 2 runs (28 atoms): 56 s (16 k-points) and 4.0 min (30 k-points, spin-polarised) on 4 vCPUs (Intel Xeon).", "r²SCAN single point (28 atoms, 135 k-points): 22 s on 16 vCPUs (Intel Xeon).", "r²SCAN relaxation (28 atoms, 30 k-points, 9 steps): 69 s on 16 vCPUs (Intel Xeon).", "r²SCAN single point with band energies, 3 runs (28 atoms, 30 k-points): from 18 s (bands at 16 k-points) to 28 s (bands at 17 k-points) on 16 vCPUs (Intel Xeon), summing to 70 s.", "r²SCAN+SOC single point with band energies (28 atoms, 16 k-points, bands at 12 k-points): 1.8 min on 16 vCPUs (Intel Xeon).", "Together these used 93 vCPU-minutes."]}}